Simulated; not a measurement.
{"property": "capture of carriers at a defect's level", "host": "SiGe, ordered as zinc blende (the real alloy is random)", "formula": "SiGe", "space_group": "F-43m", "defect": "W on a site of Si", "symbol": "W_Si", "level": "(0/-1)", "series": ["Capture at the levels of W_Si in SiGe, ordered as zinc blende (the real alloy is random)", "Capture at the (0/-1) level of W_Si in SiGe, ordered as zinc blende (the real alloy is random), alone and with a neighbouring defect", "Capture at the (0/-1) level of defects on a site of Si in SiGe, ordered as zinc blende (the real alloy is random)", "Capture at the (0/-1) level of W on a group-IV site, in several hosts"], "method": "Every value is calculated by DFT, and not measured, in our plane-wave PAW DFT code. Each is under its method's name: the screened hybrid HSE06; DD-r²SCAN, which is r²SCAN with a share of 1/ε∞ = 0.081 of unscreened exact exchange; the middle-range hybrid HISS; or plain r²SCAN, whose gap is too narrow. The cell has 216 sites, on r²SCAN's lattice, with a shifted 2×2×2 k-mesh and smooth cutoffs centred on 360 eV (HSE06 and HISS) and 390 eV (DD-r²SCAN and r²SCAN). The defect's runs and the band edges take large frozen cores for Ge. Each charge's start came from a search of many sites, shapes and spins in r²SCAN and HSE06. HSE06 relaxed those starts. To find two states that a downhill path joins, one charge's structure is then given the other charge and relaxed. Each method relaxed both states at those spins, and followed each along the line through the minima, with closed shells kept unpolarised. Lower electronic states were searched for at both minima's structures, and not at the other points. The points take a looser SCF tolerance than the default, which moved a test's energy by under 0.2 meV. Where the carrier leaves its orbital on the defect, the difference of the two curves is extended as a straight line. Levels have Kumagai and Oba's correction (Phys. Rev. B 89, 195205), and count from that method's own band edges. Cross-sections follow Alkauskas, Yan and Van de Walle (Phys. Rev. B 90, 075202), on each method's anharmonic curves. All take HSE06's electron–phonon coupling with the bands within 26 meV of the edge, uncorrected for the cell's charge, and a point charge's Sommerfeld factor at HSE06's harmonic mean mass. That analysis is by our own code. There is no spin–orbit coupling, dispersion term, vibrational entropy or narrowing of the gap by vibrations.", "lab_check": {"result": "This kind missed most of the marks that were set before it was compared with measurements. Only its levels passed. The figures are HSE06's, mostly for Si, Ge and GaN, and no gate oxide or silicon nitride was checked.", "levels": "Passed in HSE06 and DD-r²SCAN, and missed in the other two. 55 of 57 were found, and missed by 0.13 eV on average (10% of the gap), and by up to 0.67. DD-r²SCAN's missed by 0.13, HISS's by 0.18 and r²SCAN's by 0.28. Differences within a host missed by 0.14 eV, which is 90% of their mean size, though those over 0.2 eV had the right sign in 93% of pairs. The only three in oxides (Ga₂O₃ and ZnO) were all about 0.4 eV too shallow (34 to 71% of their depth). HSE06's gaps of GaN and AlN are 8% too narrow, and the other hybrids' 5 to 16% too wide. Oxides' gaps may be further off.", "relaxation_energies": "Missed. 20 were too large by 0.17 eV on average (53% of the measured mean), as an offset and not a factor, and the other hybrids' were larger still. In GaN about 0.07 eV of that comes from how the measured ones are defined. Changes within a host were good to 28%, and those over 0.1 eV had the right sign in 96% of pairs. Ten phonon energies were 37% too low, largely as they leave out the ions beyond the cell.", "light": "Missed. All 16 energies were too low, by 0.45 eV on average (17%; DD-r²SCAN's missed by 12% and HISS's by 11%) and by up to 1.3 in ZnO, though changes over 0.2 eV within a host all had the right sign. Ten widths in GaN were within 11% on average, but their order was unreliable.", "cross_sections": "Missed badly. 30 of 44 got a value. The 16 that release under three times their relaxation energy were off by a median factor of 10, and by up to 10⁵. The other 14 were off by a median factor of about 6,000, and by up to 10¹⁰ or more, nearly all too low, as were all 7 at attractive centres.", "barriers": "Missed. The cross-sections' own had a value for only 11, which missed by 0.02 eV on average, or as much as their size. Of the 16 classical barriers on the curves, 8 were under 0.1 eV, and the rest were 0.12 to 2.3 eV. So a high barrier or a small cross-section here doesn't show that the real capture is slow."}, "known_error": "A random sample, of 69 levels of 25 defects, was repeated in HSE06 in a cell about twice as large, at one k-point. In gaps over 2 eV the levels moved by 0.3% of the gap on average, the relaxation energies by 1.5% of their mean and the barriers by 5% of theirs. In narrower gaps those were 1.3%, 7% and 27%, the last mostly in a few cases. Cross-sections typically moved under twofold, but at worst by over 10⁵ (in Ge). By the later, fuller set of those repeats, about one in nine distances between the minima, and one in seven Huang–Rhys factors, moved by 10% or more. Searching 26 crossings in all coordinates changed their barriers by about 20% of their mean, and lowered 5 by over 0.1 eV. In a small cell, VASP's HSE06 repeated 172 sums of the two relaxation energies to 0.3% of their mean in the wider gaps, and to 0.5% in the narrower. In one more it ended in another electronic state, and was 55% higher. A barrier that rests on an extended curve is rough. Searching 47 defects again, with three times the random moves, found a state that was over 0.1 eV lower at 5 of their 154 stable charges (3%), all in oxides.", "definitions": "Q is the mass-weighted distance along the straight line from the higher charge's minimum (x = 0) to the lower's (x = 1). A charge's relaxation energy is its energy at the other's structure above its own minimum. Its phonon energy is from the cell's curvature along Q about that minimum, and its Huang–Rhys factor counts the phonons in its relaxation. A barrier on the curves is the least classical energy at which the two states meet, with the carrier at its band's edge. Tunnelling or a crossing off the line can make a real activation energy far lower, and a repulsive centre's field adds to it. Marcus's is (released − λ)²/4λ, for the mean relaxation energy λ, where the two are within twofold. A capture is inverted if it releases more than the final charge's relaxation energy. Light's energies are vertical ones, between the level and that band's edge. They're given where they lie in the gap and both charges keep the carrier on the defect, and don't show that it glows. A width is at half height, for a Gaussian. It takes one vibration along the line for all those in the cell, and so is narrower than they would give wherever soft and stiff ones both take part. A cross-section is for direct capture by many phonons alone, into one final structure, and is the coefficient over √(3kT/m), with the density-of-states mass. It leaves out capture through excited or hydrogen-like states, other vibrations, Auger capture and light, so a real one can be far larger. The carrier is taken to be in its band, though many oxides trap holes by themselves. A host's atom between the sites, with an empty site beside it, has sometimes just swung aside by about 1 Å, with its bonds whole. A small v is a vacancy.", "notes_with_values_in_HSE06_unless_they_name_another_method": ["Some of these results are doubtful; see the notes after them."], "band_gap_eV": {"HSE06": 1.09, "DD-r²SCAN": 1.1, "HISS": 1.35, "r²SCAN": 0.77}, "level_above_valence_band_eV": {"HSE06": 1.06, "DD-r²SCAN": 1.07, "HISS": 1.34, "r²SCAN": 0.84}, "distance_between_the_minima_u½Å": {"HSE06": 0.84, "DD-r²SCAN": 0.82, "HISS": 0.8, "r²SCAN": 0.79}, "longest_move_of_an_atom_Å": {"HSE06": 0.04, "DD-r²SCAN": 0.04, "HISS": 0.03, "r²SCAN": 0.03}, "states": [{"charge": 0, "net_spin_μB": 2, "structure_in_HSE06": "One W lies on a 4-fold site of Si, with 4 Ge at 2.49 Å.", "relaxation_energy_eV": {"HSE06": 0.05, "DD-r²SCAN": 0.05, "HISS": 0.05, "r²SCAN": 0.04}, "phonon_energy_meV": {"HSE06": 24, "DD-r²SCAN": 24, "HISS": 26, "r²SCAN": 24}, "Huang_Rhys_factor": {"HSE06": 2.1, "DD-r²SCAN": 2.0, "HISS": 2.0, "r²SCAN": 1.8}}, {"charge": -1, "net_spin_μB": 1, "structure_in_HSE06": "One W lies on a 4-fold site of Si, with 4 Ge at 2.45 Å.", "relaxation_energy_eV": {"HSE06": 0.05, "DD-r²SCAN": 0.05, "HISS": 0.05, "r²SCAN": 0.04}, "phonon_energy_meV": {"HSE06": 25, "DD-r²SCAN": 25, "HISS": 26, "r²SCAN": 24}, "Huang_Rhys_factor": {"HSE06": 2.1, "DD-r²SCAN": 2.0, "HISS": 1.9, "r²SCAN": 1.7}}], "electron_capture": {"reaction": "W_Si(0) + e⁻ → W_Si(-1)", "centre": "neutral", "energy_released_eV": {"HSE06": 0.03, "DD-r²SCAN": 0.03, "HISS": 0.01, "r²SCAN": -0.07}, "barrier_on_the_curves_eV": {"HSE06": 0.0, "DD-r²SCAN": 0.0, "HISS": 0.01, "r²SCAN": 0.07}, "Marcus's_barrier_eV": {"HSE06": 0.0, "DD-r²SCAN": 0.0, "HISS": 0.01, "r²SCAN": 0.07}, "absorbed_light_that_frees_the_carrier_eV": {"HSE06": 0.08, "DD-r²SCAN": 0.08, "HISS": 0.06}, "direct_multiphonon_cross_section_at_300_K_cm²": {"HSE06": 9.5e-16, "DD-r²SCAN": 1.1e-15, "HISS": 4.7e-16, "r²SCAN": 6.5e-18}, "its_range_among_the_hybrids_in_decades": 0.4, "in_HSE06": {"coupling_eV_per_u½Å": 0.012, "coupling_taken_at": "W_Si(-1)", "Sommerfeld_factor_at_300_K": 1.0, "coefficient_at_300_K_cm³_per_s": 1.9e-08, "cross_section_cm²": {"150 K": 1.7e-15, "450 K": 6.5e-16}, "its_activation_energy_near_300_K_eV": -0.02}}, "hole_capture": {"reaction": "W_Si(-1) + h⁺ → W_Si(0)", "centre": "attractive", "energy_released_eV": {"HSE06": 1.06, "DD-r²SCAN": 1.07, "HISS": 1.34, "r²SCAN": 0.84}, "barrier_on_the_curves_eV": {"HSE06": "over 2.5", "DD-r²SCAN": "over 2.5", "HISS": "over 2.5", "r²SCAN": "over 2.5"}, "Marcus's_barrier_eV": {"HSE06": "over 2.5", "DD-r²SCAN": "over 2.5", "HISS": "over 2.5", "r²SCAN": "over 2.5"}, "emitted_light_eV": {"HSE06": 1.01, "DD-r²SCAN": 1.02, "HISS": 1.29}, "its_width_at_0_K_eV": {"HSE06": 0.08, "DD-r²SCAN": 0.08, "HISS": 0.09}, "doubts_on_the_cross_section": "In HSE06 the capture releases over three times its relaxation energy, where one vibration gives far too little, and other routes usually take over. The coupling along the line is very weak, as it is where symmetry forbids it, so other vibrations, or a band just past the edge, may carry the capture. An attractive centre often captures much faster through its hydrogen-like states.", "direct_multiphonon_cross_section_at_300_K_cm²": {"HSE06": "under 1e-24", "DD-r²SCAN": "under 1e-24", "HISS": "under 1e-24", "r²SCAN": "under 1e-24"}, "in_HSE06": {"coupling_eV_per_u½Å": 0.0, "coupling_taken_at": "W_Si(-1)", "Sommerfeld_factor_at_300_K": 5.4}}, "agreement_between_methods": {"the_level_lies": {"in the gap's upper half": "HSE06, DD-r²SCAN and HISS", "outside the gap": "r²SCAN"}, "the_lower_barrier_on_the_curves_is": {"the electron's": "HSE06, DD-r²SCAN, HISS and r²SCAN"}, "the_electron's_capture_is": {"not inverted": "HSE06, DD-r²SCAN, HISS and r²SCAN"}, "the_hole's_capture_is": {"inverted": "HSE06, DD-r²SCAN, HISS and r²SCAN"}, "range_of_λ_among_the_hybrids_as_percent_of_its_mean": 4}, "atoms_in_HSE06": {"orbital_that_takes_the_carrier": "By Löwdin's projections at x = 0.5 and one k-point, which can make like atoms differ, it has 68% on W1 (mostly d), and 4% on the half of the atoms that is furthest from the defect.", "bonds_and_near_distances_that_change_most_Å_from_0_to_-1": ["Ge4–W1 2.488 → 2.455", "Ge2–W1 2.488 → 2.455", "Ge3–W1 2.488 → 2.455", "Ge1–W1 2.487 → 2.455", "Ge1–Si2 2.399 → 2.390", "Si1–Ge3 2.399 → 2.390"], "columns": "atom | place at x = 0, in Å from the defect's middle | move to x = 1, in Å | moments at x = 0 and 1, in μB", "nearest_atoms": ["W1 | 0.00 0.00 0.00 | 0.00 0.00 0.00 | 1.69 0.85", "Ge1 | 1.44 -1.44 1.44 | -0.01 0.03 -0.01 | 0.03 0.02", "Ge2 | 1.44 1.44 -1.44 | -0.01 -0.03 0.01 | 0.03 0.02", "Ge3 | -1.44 -1.44 -1.44 | 0.01 0.03 0.01 | 0.03 0.02", "Ge4 | -1.44 1.44 1.44 | 0.01 -0.03 -0.01 | 0.03 0.02", "Si1 | -2.79 0.00 -2.79 | 0.01 0.00 0.01 | 0.01 0.01", "Si2 | 2.79 0.00 2.79 | -0.01 0.00 -0.01 | 0.01 0.01"]}, "curves_in_HSE06": {"columns": "x | Q in u½Å | the cell's energy in eV above its own minimum, of W_Si(0) | of W_Si(-1). Brackets mark a point that the curve leaves out, as one charge's electrons are changing their state there or before it, and a dash one that wasn't obtained.", "points": ["-7.73 | -6.53 | 2.581 | –", "-5.55 | -4.69 | 1.385 | –", "-3.55 | -3.00 | 0.588 | –", "-1.68 | -1.42 | 0.135 | (0.317)", "0.00 | 0.00 | 0.000 | 0.050", "0.25 | 0.21 | 0.003 | 0.029", "0.50 | 0.42 | 0.012 | 0.013", "0.75 | 0.63 | 0.028 | 0.003", "1.00 | 0.84 | 0.050 | 0.000", "2.66 | 2.24 | 0.365 | 0.146", "4.34 | 3.67 | 1.005 | 0.613", "5.99 | 5.06 | 1.971 | 1.414", "7.67 | 6.48 | 3.330 | 2.615"]}, "host_crystal": {"primitive_cell_Å": ["2.7734 -2.7734 0.0000", "-2.7734 0.0000 -2.7734", "2.7734 2.7734 0.0000"], "supercell_matrix": [[3, 6, 3], [3, 0, 3], [3, 0, -3]], "nearest_image_Å": 16.6, "means_over_directions_in_HSE06": {"optical_permittivity": 12.37, "static_permittivity": 12.4}, "masses_of_one_band_and_valley_in_HSE06": {"electron": {"density_of_states": 0.33, "harmonic_mean": 0.26}, "hole": {"density_of_states": 0.46, "harmonic_mean": 0.16}}}, "notes_on_the_results": {"notes_with_values_in_HSE06_unless_they_name_another_method": ["The search for starts, in HSE06 or r²SCAN, met a state well under its own lowest W_Si(-1), at this charge or another, in which the host had rearranged further or another defect had formed. That state wasn't taken as a start.", "In the search for starts W_Si(-1) had another spin within 0.1 eV, so its spin is undecided.", "In r²SCAN the level lies outside the gap, so one of the two charges would give up its carrier to a band."]}, "run_times": ["HSE06 relaxation and search for lower electronic states in our DFT code, 3 runs (216 atoms): 49 to 129 s each on one H100.", "HSE06 in our DFT code: both charges' relaxations, the points of both curves, and the searches for lower electronic states (216 atoms): 585 s on one H100.", "HSE06 relaxation of the perfect supercell, and band edges in the primitive cell, in our DFT code (216 atoms): 20 s on one H200.", "HSE06 electron–phonon couplings with the band edges in our DFT code (216 atoms): 373 s on one H100.", "DD-r²SCAN in our DFT code: both charges' relaxations, the points of both curves, and the searches for lower electronic states (216 atoms): 846 s on one H100.", "DD-r²SCAN relaxation of the perfect supercell, and band edges in the primitive cell, in our DFT code (216 atoms): 28 s on one H200.", "HISS in our DFT code: both charges' relaxations, the points of both curves, and the searches for lower electronic states (216 atoms): 693 s on one H100.", "HISS relaxation of the perfect supercell, and band edges in the primitive cell, in our DFT code (216 atoms): 24 s on one H200.", "r²SCAN in our DFT code: both charges' relaxations, the points of both curves, and the searches for lower electronic states (216 atoms): 4,664 s on 32 vCPUs (Intel Xeon).", "r²SCAN relaxation of the perfect supercell, and band edges in the primitive cell, in our DFT code (216 atoms): 45 s on 32 vCPUs (AMD EPYC)."]}